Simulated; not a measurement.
{"formula": "Cs2Hg3S4", "space_group": "Ibam", "property": "spin–orbit splittings at the band edges", "method": {"name": "r²SCAN with spin–orbit coupling", "program": "dft", "known_error": "In our tests on 11 semiconductors with no atom heavier than tellurium, r²SCAN's split-off energies were typically 5% under the measured ones (in Carrier and Wei, arXiv:cond-mat/0403409), while its gaps are usually too narrow, and its spin splittings have had only one test against measurement (Sakano et al., arXiv:1205.3005)."}, "notes": ["The bands, and so the gap, were made self-consistent with spin–orbit coupling, with no atom moved.", "The crystal has an inversion, which with time reversal keeps every level twofold, so no band's spins are split.", "Coordinates of k are in the reciprocal axes of the conventional cell.", "The remaining notes are on the crystal's structure and ground state.", "The gap in r²SCAN+rVV10 is typically 20 to 30% too narrow, by our tests."], "values": {"r²SCAN_gap_without_the_coupling_eV": 2.3, "r²SCAN_gap_with_the_coupling_eV": 2.29, "valence_top_at": "near k = (0.15, 0, 0)", "conduction_bottom_at": "Γ", "valence_spin_splitting_meV": 0, "valence_spin_splitting_coefficient_α_eV_Å": 0, "conduction_spin_splitting_meV": 0, "conduction_spin_splitting_coefficient_α_eV_Å": 0}, "measured": ["Measured: band gap 2.81 eV (direct)."], "structure": {"cell": {"a": 6.252, "b": 11.627, "c": 14.379}, "sites": [["Cs", "8j", 0.2407, 0.3799, 0], ["Hg", "4a", 0, 0, 0.25], ["Hg", "8g", 0, 0.3431, 0.25], ["S", "16k", 0.2215, 0.1326, 0.1414]], "relaxed_in": "r²SCAN+rVV10", "starting_structure": "a measured one from the Crystallography Open Database"}, "ground_state": {"method": "r²SCAN+rVV10", "program": "dft", "energy_above_hull_meV_per_atom": 0, "magnetic_order": "none"}, "notes_on_the_results": {"notes": ["Without the coupling, neither edge is a threefold level that lies clear of the other bands, so no split-off energy is given."]}, "run_times": {"this_property": ["r²SCAN single point, 2 runs (18 atoms): 14 s (24 k-points) and 23 s (80 k-points) on 4 vCPUs (AMD EPYC).", "r²SCAN single point with band energies, 2 runs (18 atoms, 24 k-points): 8 s (bands at 59 k-points) and 9 s (bands at 19 k-points) on 16 vCPUs (AMD EPYC).", "r²SCAN+SOC single point with band energies (18 atoms, 24 k-points, with a search for the band edges over many further k-points): 41 s on 16 vCPUs (AMD EPYC).", "Together these used 18 vCPU-minutes."]}}